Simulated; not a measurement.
{"formula": "Na6TiI8", "space_group": "R-3m", "property": "magnetocrystalline anisotropy and orbital moments", "method": {"name": "r²SCAN with spin–orbit coupling, in the projected form, by second variation", "program": "dft", "known_error": "Our tests hardly cover such a crystal, and so don't give its error. r²SCAN has no unique form for spins that can tilt. On 60 random magnets with small cells, in the DFT code but with older PAW data and coarser k-meshes, the spin–orbit part in its multicollinear form, which we trust less, differed from the projected form's by a median of 21%, and had the other sign for 6. In the projected form, second variation came within 10% of self-consistent runs for 56 of the 58 of those that had both."}, "notes": ["These values belong to the calculated collinear order, which may well not be the real one, and another order would have others.", "The remaining notes are on the crystal's structure and ground state.", "In our tests on five chlorides and bromides, the gap in r²SCAN with a U was up to 1.5 eV too narrow.", "r²SCAN+U+rVV10 can choose the wrong magnetic order, or give one to a crystal that really has none.", "With a U, an order of the d orbitals can distort a crystal far more than it really does."], "caution": "Some of these results are doubtful; see the notes after them.", "values": {"anisotropy_constant_MJ_per_m3": -0.061, "anisotropy_energy_meV_per_magnetic_atom": -0.19, "easy_plane_at_right_angles_to": "c", "direction_is_clear_of_the_known_error": null, "orbital_moments_μB": {"spins along c": {"Ti": 0.017}, "spins along a": {"Ti": -0.014}}}, "structure": {"cell": {"a": 8.987, "c": 21.893}, "sites": [["Na", "9d", 0.5, 0, 0.5], ["Na", "9e", 0.5, 0, 0], ["Ti", "3a", 0, 0, 0], ["I", "6c", 0, 0, 0.2499], ["I", "18h", 0.1572, 0.8428, 0.0783]], "relaxed_in": "r²SCAN+U+rVV10 (U = 1.4 eV on Ti)", "starting_structure": "a calculated one, made by putting other elements into a structure from the Materials Project or the Crystallography Open Database and relaxing it with the learned potential PET-OMat"}, "ground_state": {"method": "r²SCAN+U+rVV10", "program": "dft", "energy_above_hull_meV_per_atom": 10, "magnetic_order": "ferromagnetic", "kind_of_order_is_decided_in_this_method": false}, "notes_on_the_results": {"notes": ["These values may be far off, even in sign, since it is an insulator whose Ti has 2 of one spin's d orbitals, and none of the other's, over 80% full.", "Spin–orbit coupling is added to the collinear state by second variation. In r²SCAN the spin moments within atomic spheres are Ti 1.72 μB. This calculation leaves out the U, so its moments and gap differ from the ground state's. Without spin–orbit coupling, and on a rough k-mesh, the gap is about 1.1 eV.", "The spins come out lying in the plane at right angles to c. Along c they cost 0.194 meV per magnetic atom more, so K = −0.061 MJ/m³. In our tests on insulators semilocal functionals have missed by as much as this K, so which direction is easiest is in some doubt.", "In meV per magnetic atom, the energy along a less that along c is made of −0.194 from spin–orbit coupling in second variation and +0.000 from the dipolar fields between the atoms (without a sample's shape). Half the change in each element's spin–orbit energy is Na +0.000, Ti −0.089, I −0.095. That splits what two elements cause together equally between them, and would add up to the first part if second order were exact.", "Orbital moments are means over a site's atoms, projected on orthogonalised (Löwdin) atomic orbitals, in second variation, and positive where parallel to the atom's spin.", "The dipolar part is summed over the spin density of the run without spin–orbit coupling. It leaves out each atom's field on itself, taking an atom to be all the points that lie nearest to it. With touching spheres as the atoms, it would be −0.001 meV per magnetic atom, in place of +0.000.", "In its projected form, r²SCAN sees the spin density only along the direction that is being tested, so a tilt of the spins away from that direction has no exchange field.", "The finest k-mesh has 216 points, with a smearing of 0.05 eV. The directions are compared by their free energies at that smearing. The PAW data and the cutoff, of 429 eV, are the defaults of the DFT code.", "The anisotropy is for 0 K, and includes the dipolar energy. We haven't tested the orbital moments against measurements. The anisotropy belongs to the distorted crystal, and can be quite different in space group Fm-3m, with which the relaxation began.", "The remaining notes are on the crystal's structure and ground state.", "The crystal's structure is within 0.1 Å of space group Fm-3m.", "The crystal's relaxation began in space group Fm-3m with 15 atoms in the primitive cell, and didn't keep that symmetry.", "The magnetic order is undecided, since the lowest states are too close to rank with confidence. The spins lie 9.0 Å or more apart and hardly couple, so they would be paramagnetic at all but the lowest temperatures.", "The gap depends on the order: in r²SCAN+U+rVV10 and on the same k-points, another state, with opposed spins and no net moment, has a gap that is 0.07 eV wider."]}, "run_times": {"this_property": ["r²SCAN single point (15 atoms, 3×3×3 k-mesh, spin-polarised): 18 s on 8 vCPUs (Intel Xeon).", "NumPy and SciPy, dipolar sum over the spin density: 12 s on 8 vCPUs (Intel Xeon).", "r²SCAN single point with force-theorem magnetic anisotropy, continued from the converged state (15 atoms, 3×3×3 k-mesh, 6×6×6 k-mesh for the non-self-consistent bands, spin-polarised): 1.7 min on 8 vCPUs (Intel Xeon).", "Together these used 17 vCPU-minutes."]}}